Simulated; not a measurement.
{"material": "amorphous Al₀.₅Mg₀.₅O₁.₀₇N₀.₁₂ on 4H-SiC", "family": "amorphous insulators on GaN and silicon carbide", "design": {"channel": "4H-SiC", "host": "Al", "guest": "Mg", "share": 0.5, "nitrogen": 0.1}, "what": "one cell of amorphous Al₀.₅Mg₀.₅O₁.₀₇N₀.₁₂", "formula": "Al29Mg29N7O62", "method": "Quenched from the melt with the learned potential PET-MAD, which also gave the vibrations, and relaxed with its cell in r²SCAN (our DFT code). The gap with vibrations is from one snapshot, so its difference from the gap at rest is noisy. A gap is at Γ. It passes over one filled level for every 20 anions, and up to as many empty ones that are spread over fewer than ten atoms. The optical permittivity is from r²SCAN in VASP.", "check_against_measurements": {"summary": "Barriers for holes were compared with 18 photoemission values from three groups, mostly of simple oxides on GaN. A change of insulator within one group's values was 0.63 eV off, against 1.03 eV for predicting no change, but among the metal oxides alone it was hardly better than predicting no change. Barriers for electrons failed the same check (1.6 eV off, no better than no change), and oxynitrides, the interface's own dipole and the other properties are unchecked.", "properties": {"barrier for holes": {"bar": "missed, with an error in a change of 0.63 eV, where 0.5 was allowed and predicting no change gives 1.03", "least_change_taken_as_resolved": "0.65 eV"}}, "failed": {"barrier for electrons": "an error in a change of 1.63 eV, against a bar of 0.50 and 1.60 for predicting no change"}}, "known_limit": "Against 12 measured cases on GaN and SiC, ten of this method's conduction edges were within about 0.8 eV, as often high as low. MgO's was about 3 eV too low, and that of an oxide of Al and Ti 1.5 eV too high. So a change in the barrier for electrons between insulators was no better than predicting none.", "caveats": ["By our own rule, a cell is partly crystallised if its cations' strongest Bragg peak is over half a perfect crystal's. Glassy ones have 0.15 to 0.4 of it, and some lie between.", "The hybrid's gaps of these glasses can miss those of real films by about 2 eV either way. Silica's is 9.9 eV against a measured 8.9 (Afanas'ev and Stesmans, 2000), and MgO's barriers on GaN are 2.3 eV for holes and 0.1 for electrons, against a measured 1.2 and 2.8 (Supardan and colleagues, 2019)."], "quench_ps": 13.8, "partly_crystallised": false, "density_g_cm3": 2.826, "optical_permittivity_zz": 2.878, "gap_ev": {"r2scan": 3.041, "hse06": 3.902, "dielectric_dependent_pbe0": 5.466, "dielectric_dependent_pbe0_with_vibrations": 5.218}, "cations": {"Al": {"anions_around": 4.138, "median_bond_angstrom": 1.788}, "Mg": {"anions_around": 4.241, "median_bond_angstrom": 2.017}}, "largest_force_left_ev_angstrom": 0.028, "structure_from_learned_potential": {"lattice_angstrom": [[11.514, 0.0, 0.0], [0.0, 11.514, 0.0], [0.0, 0.0, 11.514]], "sites_fractional": [["O", 0.453, 0.1064, 0.7793], ["O", 0.9285, 0.5586, 0.197], ["Al", 0.6267, 0.7937, 0.4292], ["O", 0.7224, 0.642, 0.0876], ["O", 0.7125, 0.5339, 0.843], ["Mg", 0.4044, 0.8871, 0.7944], ["O", 0.7227, 0.9808, 0.0227], ["Mg", 0.6718, 0.8232, 0.7225], ["O", 0.1493, 0.3199, 0.2335], ["Al", 0.7916, 0.6676, 0.5853], ["O", 0.795, 0.9377, 0.7723], ["Al", 0.0681, 0.0066, 0.301], ["O", 0.3588, 0.716, 0.7472], ["Al", 0.7826, 0.885, 0.917], ["O", 0.2065, 0.1418, 0.7804], ["Al", 0.34, 0.2074, 0.7802], ["O", 0.7387, 0.41, 0.0641], ["Mg", 0.9893, 0.2272, 0.597], ["Al", 0.7293, 0.1346, 0.0189], ["O", 0.472, 0.0272, 0.2808], ["Al", 0.6371, 0.4605, 0.7197], ["Al", 0.6813, 0.3401, 0.1921], ["Al", 0.1919, 0.7885, 0.2295], ["Al", 0.7268, 0.229, 0.5914], ["O", 0.0899, 0.7339, 0.8092], ["O", 0.4199, 0.9377, 0.9623], ["Al", 0.3306, 0.4403, 0.7291], ["Mg", 0.8289, 0.5623, 0.3344], ["N", 0.4379, 0.542, 0.4546], ["Mg", 0.0665, 0.1687, 0.8762], ["Al", 0.8041, 0.302, 0.3943], ["O", 0.6059, 0.331, 0.5645], ["O", 0.9435, 0.6353, 0.9807], ["Mg", 0.8364, 0.0088, 0.496], ["O", 0.3202, 0.1477, 0.123], ["O", 0.7086, 0.7078, 0.3233], ["O", 0.7148, 0.5304, 0.6025], ["O", 0.5743, 0.8288, 0.1636], ["Mg", 0.0944, 0.5817, 0.5554], ["Al", 0.1568, 0.0181, 0.7081], ["N", 0.4808, 0.4985, 0.7381], ["Mg", 0.8073, 0.8767, 0.2942], ["Mg", 0.1863, 0.4984, 0.2339], ["O", 0.9325, 0.8586, 0.9377], ["Mg", 0.9479, 0.8423, 0.7299], ["Al", 0.6771, 0.528, 0.9885], ["N", 0.8315, 0.1611, 0.8955], ["O", 0.6576, 0.7974, 0.8937], ["O", 0.0322, 0.0728, 0.1516], ["O", 0.5258, 0.9007, 0.683], ["N", 0.3104, 0.4402, 0.1091], ["O", 0.6477, 0.1168, 0.662], ["Mg", 0.3041, 0.8294, 0.0268], ["Al", 0.4684, 0.8782, 0.2568], ["Mg", 0.5859, 0.0771, 0.3994], ["O", 0.1543, 0.7482, 0.5766], ["O", 0.8352, 0.7154, 0.7211], ["O", 0.3719, 0.2677, 0.9216], ["O", 0.1106, 0.861, 0.3454], ["Mg", 0.244, 0.1496, 0.4654], ["N", 0.1325, 0.8037, 0.0788], ["Mg", 0.4555, 0.2675, 0.5351], ["O", 0.6873, 0.9325, 0.4035], ["Mg", 0.4107, 0.6135, 0.6129], ["Al", 0.0784, 0.3296, 0.3694], ["Mg", 0.3749, 0.3143, 0.2374], ["O", 0.8601, 0.1213, 0.6228], ["Mg", 0.0685, 0.4236, 0.7934], ["Mg", 0.5053, 0.3349, 0.0154], ["O", 0.3814, 0.6836, 0.0026], ["Al", 0.1602, 0.1849, 0.1561], ["O", 0.727, 0.3239, 0.75], ["O", 0.8858, 0.8142, 0.1673], ["O", 0.0175, 0.0194, 0.7749], ["O", 0.2282, 0.4258, 0.8484], ["O", 0.4794, 0.783, 0.3763], ["O", 0.4573, 0.097, 0.5196], ["O", 0.8535, 0.3202, 0.538], ["Mg", 0.893, 0.1456, 0.233], ["O", 0.1386, 0.2503, 0.0106], ["Al", 0.254, 0.3545, 0.9844], ["Al", 0.8593, 0.3053, 0.8345], ["Al", 0.0913, 0.8707, 0.5071], ["Mg", 0.5745, 0.8859, 0.0074], ["O", 0.9937, 0.2723, 0.7581], ["O", 0.2653, 0.66, 0.2753], ["O", 0.9174, 0.0103, 0.3381], ["Al", 0.2127, 0.7586, 0.721], ["Mg", 0.2874, 0.4366, 0.4763], ["O", 0.5328, 0.3166, 0.1803], ["Al", 0.0462, 0.7478, 0.9528], ["O", 0.1143, 0.2559, 0.4959], ["O", 0.5262, 0.5072, 0.9941], ["Al", 0.6243, 0.6884, 0.1949], ["O", 0.9468, 0.8825, 0.5545], ["O", 0.1282, 0.476, 0.4022], ["O", 0.9284, 0.4228, 0.9032], ["Al", 0.4085, 0.6399, 0.3408], ["Mg", 0.602, 0.4662, 0.4596], ["O", 0.347, 0.3013, 0.6633], ["Al", 0.3261, 0.0454, 0.2362], ["O", 0.6703, 0.7542, 0.5635], ["N", 0.722, 0.4178, 0.328], ["Mg", 0.6258, 0.189, 0.8096], ["O", 0.7551, 0.1987, 0.158], ["O", 0.1576, 0.007, 0.5543], ["Mg", 0.9908, 0.9198, 0.0842], ["Mg", 0.8746, 0.4707, 0.5848], ["Al", 0.8769, 0.6751, 0.1132], ["Mg", 0.455, 0.6217, 0.861], ["Mg", 0.9089, 0.4498, 0.0657], ["O", 0.2509, 0.5215, 0.6246], ["Al", 0.8696, 0.0692, 0.7665], ["O", 0.322, 0.8846, 0.203], ["O", 0.9919, 0.5221, 0.6865], ["Al", 0.5163, 0.0449, 0.6493], ["Al", 0.4111, 0.5609, 0.0868], ["O", 0.2414, 0.9054, 0.7578], ["O", 0.8943, 0.6098, 0.4848], ["O", 0.4937, 0.6095, 0.2114], ["Mg", 0.8818, 0.5835, 0.8205], ["O", 0.7286, 0.1703, 0.4326], ["N", 0.1964, 0.0925, 0.3052], ["O", 0.9379, 0.2806, 0.3224], ["O", 0.5879, 0.1836, 0.9734], ["O", 0.348, 0.2905, 0.4056], ["Mg", 0.4253, 0.1081, 0.9802]]}, "structure_after_r2scan": {"lattice_angstrom": [[10.953, -0.015, -0.058], [-0.015, 12.021, -0.413], [-0.058, -0.413, 11.518]], "sites_fractional": [["O", 0.4438, 0.1099, 0.7813], ["O", 0.9572, 0.5509, 0.1915], ["Al", 0.6283, 0.7928, 0.4331], ["O", 0.7338, 0.6207, 0.0916], ["O", 0.7076, 0.5325, 0.8514], ["Mg", 0.4191, 0.8957, 0.79], ["O", 0.7284, 0.984, 0.0182], ["Mg", 0.6645, 0.8299, 0.7077], ["O", 0.1721, 0.2961, 0.2381], ["Al", 0.7911, 0.6616, 0.5892], ["O", 0.785, 0.9445, 0.7646], ["Al", 0.0733, 0.0049, 0.304], ["O", 0.3754, 0.733, 0.7442], ["Al", 0.7788, 0.8888, 0.9034], ["O", 0.1971, 0.1504, 0.766], ["Al", 0.3335, 0.2181, 0.7875], ["O", 0.7318, 0.3921, 0.0722], ["Mg", 0.9978, 0.2296, 0.6027], ["Al", 0.7291, 0.133, 0.0169], ["O", 0.4849, 0.0199, 0.271], ["Al", 0.6337, 0.4563, 0.717], ["Al", 0.674, 0.3332, 0.2002], ["Al", 0.1933, 0.7907, 0.2202], ["Al", 0.7263, 0.2365, 0.5903], ["O", 0.0997, 0.7491, 0.7962], ["O", 0.4246, 0.9334, 0.9591], ["Al", 0.3277, 0.449, 0.7396], ["Mg", 0.8423, 0.5589, 0.334], ["N", 0.4349, 0.5555, 0.4496], ["Mg", 0.0587, 0.1735, 0.8738], ["Al", 0.808, 0.303, 0.3956], ["O", 0.6086, 0.3458, 0.57], ["O", 0.9549, 0.6427, 0.9651], ["Mg", 0.8418, 0.0018, 0.4999], ["O", 0.304, 0.1086, 0.0983], ["O", 0.7193, 0.7076, 0.3264], ["O", 0.7184, 0.5317, 0.6119], ["O", 0.5928, 0.8218, 0.1658], ["Mg", 0.0883, 0.5916, 0.5737], ["Al", 0.1575, 0.022, 0.6982], ["N", 0.4795, 0.5118, 0.7396], ["Mg", 0.8173, 0.8611, 0.3011], ["Mg", 0.156, 0.5233, 0.2365], ["O", 0.9323, 0.8601, 0.927], ["Mg", 0.9521, 0.8484, 0.7271], ["Al", 0.6808, 0.5052, 0.9949], ["N", 0.8249, 0.1647, 0.8891], ["O", 0.6441, 0.804, 0.8796], ["O", 0.0255, 0.0627, 0.1546], ["O", 0.5259, 0.9175, 0.6627], ["N", 0.2895, 0.4556, 0.117], ["O", 0.6333, 0.134, 0.6498], ["Mg", 0.3127, 0.8215, 0.0189], ["Al", 0.4793, 0.8745, 0.2583], ["Mg", 0.5843, 0.0756, 0.4027], ["O", 0.1613, 0.7517, 0.5676], ["O", 0.8324, 0.7261, 0.723], ["O", 0.359, 0.2653, 0.9354], ["O", 0.1088, 0.8625, 0.3381], ["Mg", 0.2578, 0.1488, 0.4598], ["N", 0.1354, 0.8042, 0.0708], ["Mg", 0.4552, 0.2729, 0.5462], ["O", 0.6879, 0.9278, 0.414], ["Mg", 0.4132, 0.6136, 0.6173], ["Al", 0.0921, 0.3197, 0.3683], ["Mg", 0.3549, 0.3384, 0.2507], ["O", 0.8596, 0.1245, 0.6204], ["Mg", 0.0559, 0.434, 0.8134], ["Mg", 0.5018, 0.3254, 0.0253], ["O", 0.397, 0.6798, 0.0005], ["Al", 0.1598, 0.1677, 0.1521], ["O", 0.721, 0.3254, 0.7559], ["O", 0.8902, 0.7969, 0.1653], ["O", 0.0144, 0.0191, 0.7693], ["O", 0.2246, 0.4253, 0.859], ["O", 0.4779, 0.7865, 0.3737], ["O", 0.4362, 0.1059, 0.5162], ["O", 0.8595, 0.3185, 0.5416], ["Mg", 0.8831, 0.1327, 0.2429], ["O", 0.1228, 0.2501, 0.0187], ["Al", 0.2387, 0.3579, 0.995], ["Al", 0.8549, 0.3075, 0.8442], ["Al", 0.0934, 0.8656, 0.4981], ["Mg", 0.5791, 0.8857, 0.0175], ["O", 0.9919, 0.2824, 0.7639], ["O", 0.2537, 0.6688, 0.2759], ["O", 0.9155, 0.0061, 0.3415], ["Al", 0.2252, 0.7757, 0.7108], ["Mg", 0.2886, 0.4504, 0.4773], ["O", 0.5178, 0.3137, 0.1898], ["Al", 0.0512, 0.7543, 0.9393], ["O", 0.1197, 0.2504, 0.4935], ["O", 0.5231, 0.4856, 0.0013], ["Al", 0.633, 0.6844, 0.1936], ["O", 0.9414, 0.8727, 0.5477], ["O", 0.1239, 0.4669, 0.3985], ["O", 0.9229, 0.4169, 0.9306], ["Al", 0.404, 0.6465, 0.3384], ["Mg", 0.5969, 0.4672, 0.4584], ["O", 0.3563, 0.3095, 0.6826], ["Al", 0.3323, 0.033, 0.2199], ["O", 0.6625, 0.7399, 0.5608], ["N", 0.7304, 0.4175, 0.3326], ["Mg", 0.6262, 0.1897, 0.8113], ["O", 0.7528, 0.1974, 0.1593], ["O", 0.1515, 0.0023, 0.5453], ["Mg", 0.9832, 0.9111, 0.0851], ["Mg", 0.8788, 0.468, 0.5848], ["Al", 0.8964, 0.6596, 0.1054], ["Mg", 0.4885, 0.6442, 0.8576], ["Mg", 0.9131, 0.4067, 0.0946], ["O", 0.2463, 0.5231, 0.6327], ["Al", 0.8627, 0.0707, 0.7595], ["O", 0.3306, 0.8764, 0.1971], ["O", 0.9845, 0.5265, 0.7034], ["Al", 0.5007, 0.0546, 0.6425], ["Al", 0.4055, 0.5595, 0.0805], ["O", 0.2507, 0.9187, 0.7441], ["O", 0.9048, 0.603, 0.493], ["O", 0.4937, 0.614, 0.2088], ["Mg", 0.8665, 0.5997, 0.8194], ["O", 0.7222, 0.18, 0.4262], ["N", 0.2073, 0.0853, 0.3019], ["O", 0.9428, 0.2751, 0.3156], ["O", 0.5825, 0.1785, 0.9736], ["O", 0.3544, 0.3066, 0.4171], ["Mg", 0.4179, 0.0998, 0.9681]]}, "run_times": ["r²SCAN and HSE06 on the channel's crystal in our DFT code (8 atoms): 8 s on 16 vCPUs (Intel Xeon).", "melt, quench and vibrations of the glass with PET-MAD, 6 runs (127 atoms): 1,495 to 3,050 s each on 4 vCPUs (AMD EPYC, Intel Xeon).", "r²SCAN relaxation of the glass in our DFT code, 6 runs (127 atoms): 108 to 503 s each on 16 vCPUs (Intel Xeon).", "levels of the glass in our DFT code, once with HSE06 and twice with dielectric-dependent PBE0, 6 runs (127 atoms): 316 to 411 s each on 16 vCPUs (Intel Xeon).", "melt and quench of the insulator on the channel with PET-MAD, 10 runs (302 atoms): 860 to 1,791 s each on 16 vCPUs (AMD EPYC, Intel Xeon).", "r²SCAN relaxation of the stack in our DFT code, 10 runs (398 atoms): 168 to 480 s each on 16 vCPUs (Intel Xeon)."]}